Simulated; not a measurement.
{"material": "YGa on 6H-SiC(000-1)", "family": "contacts to silicon carbide", "design": {"semiconductor": "6H-SiC", "face": "(000-1)", "contact": "YGa"}, "name": "YGa on 6H-SiC(000-1)", "semiconductor": "6H-SiC", "semiconductor_face": "(000-1)", "contact": "YGa", "contact_structure": "relaxed from COD 2310244", "contact_space_group": "Cmcm", "spin": "none, so any magnetic order is left out", "terminating_element": null, "segregated_element": null, "method": "Periodic cells of alternating semiconductor and contact, each with two interfaces and its own orientation of the contact, which takes the strain. The learned potential PET-MAD chose each cell's endings and arrangement. Our DFT code then relaxed all but the semiconductor's middle in r²SCAN (PAW, 480 eV). A barrier joins r²SCAN's Fermi level to the bulk's HSE06 band edges through the electrostatic potential in that middle, with spin–orbit coupling in the valence edge. It is the named face's, and the interface energy is the mean of that face's and the opposite one's. The interface energy is against the bulk semiconductor and the strained contact, whose strain energy is the learned potential's, at the chemical potentials given, which are in the middle of any range that is left free, and against the pure element for any added atoms. That with no reservoir has each cell at the potentials that favour it least, of those that the two crystals allow. A relaxation has settled once its forces are under 0.12 eV/Å and the next step promises under 0.03 eV, or once they are under 0.35 eV/Å and two steps have gained under 0.03 eV.", "check_against_measurements": {"summary": "This method failed its comparison with measurements on such contacts. Against 8 published barriers of cleanly laid or reacted contacts on bare 6H-SiC, it was 0.39 eV off (root mean square), and 0.18 eV too high on average. Seven more, on oxygen-covered 3C-SiC, were 0.71 eV too low. Over all 15, the difference between two contacts was 0.51 eV off, which is worse than the 0.41 eV of predicting none, and had the right sign in only 12 of 23 pairs that differ by 0.2 eV or more. Most compounds, and interface energies, are unchecked. The calculated gaps are 0.11 to 0.14 eV under the measured ones in Hara's thesis (Kyoto University). So these values are this method's, and aren't known to be a real contact's.", "properties": {}}, "notes": ["on this polar face the barrier is rough, as the potential's slope in the semiconductor's middle is followed in a straight line to the face", "every interface is clean and at 0 K; the search lets the outer 3 to 4 Å of each crystal mix, which for a reactive metal can take up most or all of the contact, as that may be only 11 Å thick", "the search is short and can miss the lowest arrangement, and the barriers have no image lowering or band bending", "the k-mesh is shifted to leave out the zone's centre, so states at a band's very edge aren't sampled; a negative barrier means that the Fermi level lies in the band, and its size is rough", "VASP supplied the band edges' small steps from the k-mesh to the true extrema, and the spin–orbit shift", "the search could add or remove outer atoms, so the element that meets the contact needn't be the one that usually ends this face"], "caution": "Some of these results are doubtful; see the notes after them.", "electron_barrier_eV": 1.57, "hole_barrier_eV": 1.34, "hse06_band_gap_eV": 2.91, "interface_energy_J_per_m2": 1.52, "interface_energy_with_no_reservoir_J_per_m2": 1.96, "values_are": "means over the cells", "cells_without_a_result": 0, "barrier_standard_error_eV": 0.16, "barrier_standard_error_is": "from the 0.27 eV by which such a contact's cells usually scatter", "chemical_potentials_against_the_elements_eV": {"Si": -0.36, "C": -0.36, "Y": -0.78, "Ga": -0.78}, "cells": [{"contact_face": "(001)", "contact_strains_percent": [-1.7, -5.5], "area_angstrom2": 65.6, "formula": "C64Ga19Si71Y22", "electron_barrier_eV": 1.64, "hole_barrier_eV": 1.27, "interface_energy_J_per_m2": 1.49, "rough_electron_barrier_at_the_opposite_face_eV": 1.04, "k_mesh": [4, 4, 1], "largest_force_eV_per_angstrom": 0.098, "relaxation_settled": true, "thickest_mixed_layer_angstrom": 2.7, "contact_atoms": 41, "contact_atoms_over_3.6_angstrom_from_the_semiconductors": 22, "structure_from_the_learned_potential": {"lattice_angstrom": [[6.153, 5.329, 0.0], [-6.153, 5.329, 0.0], [0.556, 2.161, 36.675]], "species": ["Y", "Y", "Ga", "Ga", "Ga", "Y", "Y", "Ga", "Y", "Y", "Ga", "Ga", "Si", "Si", "Si", "Si", "Si", "Si", "Si", "Si", "Si", "Si", "C", "C", "C", "C", "C", "C", "C", "C", "Si", "Si", "Si", "Si", "Si", "Si", "Si", "Si", "C", "C", "C", "C", "C", "C", "C", "C", "Si", "Si", "Si", "Si", "Si", "Si", "Si", "Si", "C", "C", "C", "C", "C", "C", "C", "C", "Si", "Si", "Si", "Si", "Si", "Si", "Si", "Si", "C", "C", "C", "C", "C", "C", "C", "C", "Si", "Si", "Si", "Si", "Si", "Si", "Si", "Si", "C", "C", "C", "C", "C", "C", "C", "C", "Si", "Si", "Si", "Si", "Si", "Si", "Si", "Si", "C", "C", "C", "C", "C", "C", "C", "C", "Si", "Si", "Si", "Si", "Si", "Si", "Si", "Si", "C", "C", "C", "C", "C", "C", "C", "C", "Si", "Si", "Si", "Si", "Si", "Si", "Si", "Si", "C", "C", "C", "C", "C", "C", "C", "C", "Y", "Si", "Si", "Y", "Y", "Y", "Si", "Ga", "Si", "Si", "Y", "Y", "Ga", "Ga", "Ga", "Y", "Ga", "Ga", "Ga", "Y", "Y", "Y", "Ga", "Ga", "Ga", "Y", "Y", "Y", "Ga", "Ga", "Ga", "Y", "Y", "Y"], "cartesian_positions_angstrom": [[0.968, 3.766, -15.294], [-0.968, 9.095, -15.294], [0.993, 6.79, -15.238], [-0.979, 1.453, -15.263], [-3.084, 6.691, -15.184], [-3.065, 3.74, -15.136], [3.094, 6.096, -13.287], [3.076, 2.881, -13.143], [-5.114, 6.132, -12.937], [-1.038, 6.136, -12.932], [1.172, 8.372, -12.705], [-1.151, 3.055, -12.701], [1.107, 4.137, -12.566], [-1.095, 9.443, -12.564], [-3.077, 7.157, -10.512], [-4.626, 4.387, -10.433], [-1.525, 4.388, -10.432], [3.076, 7.078, -10.421], [-0.098, 1.837, -10.39], [0.097, 7.166, -10.386], [4.639, 4.437, -10.31], [1.516, 4.438, -10.309], [-4.633, 6.235, -9.929], [-1.52, 6.234, -9.926], [-3.076, 3.543, -9.788], [3.078, 3.549, -9.76], [4.599, 6.211, -9.718], [1.555, 6.211, -9.715], [-0.019, 3.562, -9.678], [0.021, 8.892, -9.676], [-4.625, 6.227, -7.93], [-1.529, 6.226, -7.93], [-3.076, 3.549, -7.887], [3.078, 3.544, -7.861], [4.608, 6.22, -7.842], [1.546, 6.22, -7.84], [-0.014, 3.554, -7.824], [0.015, 8.884, -7.823], [-3.077, 5.343, -7.316], [1.538, 2.655, -7.261], [-1.537, 7.983, -7.261], [0.012, 0.013, -7.254], [-0.011, 5.341, -7.254], [3.077, 5.316, -7.233], [-1.551, 2.665, -7.233], [1.552, 7.995, -7.232], [-3.075, 5.336, -5.376], [-1.538, 7.988, -5.353], [-1.543, 2.667, -5.342], [-0.006, 5.336, -5.35], [1.546, 7.995, -5.341], [0.007, 0.008, -5.35], [1.54, 2.658, -5.353], [3.078, 5.324, -5.34], [-4.609, 6.215, -4.726], [3.077, 3.546, -4.724], [-3.076, 3.564, -4.724], [-1.543, 6.217, -4.726], [0.0, 8.883, -4.728], [4.616, 6.217, -4.72], [0.002, 3.554, -4.728], [1.538, 6.216, -4.72], [-4.615, 6.217, -2.831], [3.077, 3.553, -2.831], [-3.077, 3.553, -2.831], [-1.538, 6.217, -2.831], [0.0, 8.882, -2.831], [4.615, 6.217, -2.831], [0.0, 3.553, -2.831], [1.538, 6.217, -2.831], [0.0, 1.776, -2.204], [1.538, 4.441, -2.204], [-4.615, 4.441, -2.204], [-3.077, 7.105, -2.204], [4.615, 4.441, -2.204], [3.077, 7.105, -2.204], [-1.538, 4.441, -2.204], [0.0, 7.105, -2.204], [0.0, 1.776, -0.317], [1.538, 4.441, -0.317], [-4.615, 4.441, -0.317], [-3.077, 7.105, -0.317], [4.615, 4.441, -0.317], [3.077, 7.105, -0.317], [-1.538, 4.441, -0.317], [0.0, 7.105, -0.317], [-3.077, 5.329, 0.307], [-1.538, 7.993, 0.307], [-1.538, 2.664, 0.307], [0.0, 5.329, 0.307], [1.538, 7.993, 0.307], [0.0, 0.0, 0.307], [1.538, 2.664, 0.307], [3.077, 5.329, 0.307], [-3.077, 5.329, 2.2], [-1.538, 7.993, 2.2], [-1.538, 2.664, 2.2], [0.0, 5.329, 2.2], [1.538, 7.993, 2.2], [0.0, 0.0, 2.2], [1.538, 2.664, 2.2], [3.077, 5.329, 2.2], [0.0, 1.776, 2.831], [1.538, 4.441, 2.831], [-4.615, 4.441, 2.831], [-3.077, 7.105, 2.831], [4.615, 4.441, 2.831], [3.077, 7.105, 2.831], [-1.538, 4.441, 2.831], [0.0, 7.105, 2.831], [0.003, 1.766, 4.723], [1.544, 4.439, 4.721], [-4.618, 4.441, 4.724], [-3.077, 7.109, 4.734], [4.607, 4.433, 4.717], [3.078, 7.107, 4.713], [-1.539, 4.439, 4.717], [-0.002, 7.101, 4.713], [-4.607, 6.208, 5.395], [3.078, 3.554, 5.37], [-3.087, 3.559, 5.341], [-1.544, 6.216, 5.337], [-0.004, 8.88, 5.35], [4.615, 6.205, 5.332], [0.006, 3.541, 5.325], [1.542, 6.223, 5.31], [-0.037, 3.517, 7.213], [4.588, 6.199, 7.227], [1.531, 6.243, 7.197], [-1.485, 6.222, 7.232], [-0.004, 8.87, 7.239], [-3.103, 3.539, 7.237], [-4.623, 6.229, 7.309], [3.11, 3.58, 7.29], [-1.565, 2.646, 7.795], [0.015, 5.326, 7.784], [6.13, 5.319, 7.902], [3.037, 5.372, 7.892], [1.532, 7.982, 7.899], [1.545, 2.682, 7.92], [-1.534, 7.961, 7.914], [-3.005, 5.328, 7.945], [1.218, 4.479, 9.594], [-2.367, 4.592, 9.686], [-0.12, 0.147, 9.837], [3.441, 7.159, 9.757], [-3.311, 7.149, 9.854], [-0.052, 7.822, 9.892], [3.878, 4.457, 10.911], [-4.332, 4.471, 11.025], [-0.866, 5.534, 11.261], [1.657, 2.923, 12.267], [-0.316, 0.577, 12.746], [1.672, 5.867, 12.892], [-0.681, 3.629, 12.94], [3.902, 3.584, 13.226], [1.544, 8.824, 13.226], [-2.716, 5.965, 13.28], [-4.692, 5.218, 15.249], [-0.467, 5.181, 15.149], [3.719, 5.269, 15.174], [1.558, 2.948, 15.174], [-0.408, 8.149, 15.314], [-2.504, 2.868, 15.219], [1.592, 8.944, 17.332], [-0.47, 3.628, 17.294], [3.65, 3.633, 17.262], [1.61, 5.901, 17.29], [-0.479, 0.602, 17.376], [-2.534, 5.912, 17.237], [-4.526, 5.226, 19.378], [-0.491, 5.232, 19.347], [3.629, 5.188, 19.41], [1.607, 2.907, 19.363], [-0.487, 8.228, 19.384], [-2.514, 2.916, 19.43]]}, "structure_relaxed_in_r2scan": {"lattice_angstrom": [[6.153, 5.329, 0.0], [-6.153, 5.329, 0.0], [0.561, 2.17, 36.657]], "species": ["Y", "Y", "Ga", "Ga", "Ga", "Y", "Y", "Ga", "Y", "Y", "Ga", "Ga", "Si", "Si", "Si", "Si", "Si", "Si", "Si", "Si", "Si", "Si", "C", "C", "C", "C", "C", "C", "C", "C", "Si", "Si", "Si", "Si", "Si", "Si", "Si", "Si", "C", "C", "C", "C", "C", "C", "C", "C", "Si", "Si", "Si", "Si", "Si", "Si", "Si", "Si", "C", "C", "C", "C", "C", "C", "C", "C", "Si", "Si", "Si", "Si", "Si", "Si", "Si", "Si", "C", "C", "C", "C", "C", "C", "C", "C", "Si", "Si", "Si", "Si", "Si", "Si", "Si", "Si", "C", "C", "C", "C", "C", "C", "C", "C", "Si", "Si", "Si", "Si", "Si", "Si", "Si", "Si", "C", "C", "C", "C", "C", "C", "C", "C", "Si", "Si", "Si", "Si", "Si", "Si", "Si", "Si", "C", "C", "C", "C", "C", "C", "C", "C", "Si", "Si", "Si", "Si", "Si", "Si", "Si", "Si", "C", "C", "C", "C", "C", "C", "C", "C", "Y", "Si", "Si", "Y", "Y", "Y", "Si", "Ga", "Si", "Si", "Y", "Y", "Ga", "Ga", "Ga", "Y", "Ga", "Ga", "Ga", "Y", "Y", "Y", "Ga", "Ga", "Ga", "Y", "Y", "Y", "Ga", "Ga", "Ga", "Y", "Y", "Y"], "cartesian_positions_angstrom": [[0.952, 3.763, -15.292], [-0.953, 9.094, -15.292], [1.0, 6.765, -15.249], [-0.986, 1.43, -15.253], [-3.078, 6.744, -15.203], [-3.073, 3.769, -15.197], [3.075, 6.112, -13.237], [3.077, 2.868, -13.151], [-5.14, 6.148, -12.915], [-1.008, 6.15, -12.927], [1.182, 8.474, -12.793], [-1.178, 3.138, -12.786], [1.098, 4.116, -12.564], [-1.096, 9.446, -12.565], [-3.075, 7.156, -10.513], [-4.625, 4.382, -10.43], [-1.526, 4.383, -10.43], [3.08, 7.081, -10.45], [-0.099, 1.835, -10.4], [0.101, 7.163, -10.402], [4.642, 4.438, -10.304], [1.515, 4.439, -10.304], [-4.632, 6.23, -9.921], [-1.519, 6.23, -9.921], [-3.075, 3.543, -9.78], [3.078, 3.549, -9.748], [4.61, 6.213, -9.712], [1.547, 6.214, -9.714], [-0.017, 3.556, -9.674], [0.02, 8.883, -9.674], [-4.626, 6.221, -7.931], [-1.526, 6.221, -7.931], [-3.076, 3.547, -7.893], [3.077, 3.542, -7.86], [4.609, 6.218, -7.848], [1.546, 6.218, -7.848], [-0.013, 3.548, -7.827], [0.015, 8.877, -7.827], [-3.076, 5.34, -7.306], [1.537, 2.651, -7.252], [-1.536, 7.98, -7.252], [0.01, 0.006, -7.245], [-0.008, 5.336, -7.246], [3.077, 5.316, -7.228], [-1.551, 2.663, -7.226], [1.553, 7.992, -7.226], [-3.076, 5.335, -5.375], [-1.539, 7.984, -5.354], [-1.545, 2.664, -5.343], [-0.006, 5.333, -5.351], [1.546, 7.993, -5.343], [0.007, 0.004, -5.351], [1.54, 2.655, -5.354], [3.077, 5.322, -5.343], [-4.61, 6.214, -4.723], [3.077, 3.546, -4.721], [-3.076, 3.561, -4.722], [-1.542, 6.214, -4.723], [-0.001, 8.88, -4.725], [4.616, 6.215, -4.717], [0.002, 3.552, -4.725], [1.538, 6.215, -4.717], [-4.615, 6.217, -2.831], [3.077, 3.553, -2.831], [-3.077, 3.553, -2.831], [-1.538, 6.217, -2.831], [0.0, 8.882, -2.831], [4.615, 6.217, -2.831], [0.0, 3.553, -2.831], [1.538, 6.217, -2.831], [0.0, 1.776, -2.204], [1.538, 4.441, -2.204], [-4.615, 4.441, -2.204], [-3.077, 7.105, -2.204], [4.615, 4.441, -2.204], [3.077, 7.105, -2.204], [-1.538, 4.441, -2.204], [0.0, 7.105, -2.204], [0.0, 1.776, -0.317], [1.538, 4.441, -0.317], [-4.615, 4.441, -0.317], [-3.077, 7.105, -0.317], [4.615, 4.441, -0.317], [3.077, 7.105, -0.317], [-1.538, 4.441, -0.317], [0.0, 7.105, -0.317], [-3.077, 5.329, 0.307], [-1.538, 7.993, 0.307], [-1.538, 2.664, 0.307], [0.0, 5.329, 0.307], [1.538, 7.993, 0.307], [0.0, 0.0, 0.307], [1.538, 2.664, 0.307], [3.077, 5.329, 0.307], [-3.077, 5.329, 2.2], [-1.538, 7.993, 2.2], [-1.538, 2.664, 2.2], [0.0, 5.329, 2.2], [1.538, 7.993, 2.2], [0.0, 0.0, 2.2], [1.538, 2.664, 2.2], [3.077, 5.329, 2.2], [0.0, 1.776, 2.831], [1.538, 4.441, 2.831], [-4.615, 4.441, 2.831], [-3.077, 7.105, 2.831], [4.615, 4.441, 2.831], [3.077, 7.105, 2.831], [-1.538, 4.441, 2.831], [0.0, 7.105, 2.831], [0.005, 1.764, 4.727], [1.543, 4.441, 4.72], [-4.616, 4.438, 4.728], [-3.074, 7.104, 4.736], [4.61, 4.431, 4.719], [3.078, 7.104, 4.715], [-1.539, 4.44, 4.72], [-0.002, 7.098, 4.715], [-4.606, 6.203, 5.393], [3.079, 3.552, 5.36], [-3.085, 3.557, 5.342], [-1.543, 6.213, 5.34], [-0.003, 8.878, 5.35], [4.617, 6.199, 5.33], [0.005, 3.54, 5.319], [1.541, 6.222, 5.307], [-0.036, 3.518, 7.198], [4.593, 6.193, 7.22], [1.53, 6.238, 7.193], [-1.484, 6.22, 7.237], [0.003, 8.863, 7.241], [-3.096, 3.538, 7.24], [-4.624, 6.223, 7.31], [3.109, 3.581, 7.275], [-1.552, 2.638, 7.788], [0.02, 5.324, 7.778], [6.133, 5.311, 7.908], [3.034, 5.367, 7.882], [1.534, 7.973, 7.904], [1.542, 2.677, 7.909], [-1.536, 7.964, 7.918], [-2.999, 5.321, 7.958], [1.203, 4.44, 9.574], [-2.375, 4.586, 9.697], [-0.109, 0.245, 9.842], [3.429, 7.151, 9.702], [-3.308, 7.166, 9.835], [-0.085, 7.935, 9.915], [3.844, 4.495, 10.97], [-4.335, 4.575, 11.082], [-0.854, 5.564, 11.248], [1.644, 2.912, 12.273], [-0.307, 0.569, 12.766], [1.657, 5.867, 12.915], [-0.685, 3.657, 12.967], [3.879, 3.631, 13.266], [1.555, 8.821, 13.244], [-2.691, 5.99, 13.278], [-4.684, 5.219, 15.262], [-0.467, 5.178, 15.179], [3.696, 5.285, 15.238], [1.582, 2.954, 15.17], [-0.427, 8.159, 15.334], [-2.496, 2.874, 15.252], [1.597, 8.971, 17.324], [-0.473, 3.648, 17.296], [3.641, 3.624, 17.281], [1.619, 5.916, 17.302], [-0.48, 0.618, 17.362], [-2.528, 5.927, 17.265], [-4.539, 5.21, 19.36], [-0.48, 5.226, 19.339], [3.634, 5.195, 19.397], [1.594, 2.916, 19.362], [-0.474, 8.234, 19.386], [-2.509, 2.916, 19.418]]}}, {"contact_face": "(111)", "contact_strains_percent": [3.5, -5.2], "area_angstrom2": 65.6, "formula": "C72Ga18Si74Y20", "electron_barrier_eV": 1.75, "hole_barrier_eV": 1.16, "interface_energy_J_per_m2": 1.46, "rough_electron_barrier_at_the_opposite_face_eV": 1.04, "k_mesh": [4, 4, 1], "largest_force_eV_per_angstrom": 0.046, "relaxation_settled": true, "thickest_mixed_layer_angstrom": 1.1, "contact_atoms": 38, "contact_atoms_over_3.6_angstrom_from_the_semiconductors": 20, "structure_from_the_learned_potential": {"lattice_angstrom": [[-3.077, 5.329, 0.0], [-7.692, -7.993, 0.0], [-0.726, -0.643, 37.125]], "species": ["Y", "Y", "Ga", "Ga", "Si", "Y", "Ga", "Y", "Y", "Y", "Ga", "Ga", "Si", "Si", "Si", "Si", "Si", "Si", "Si", "Si", "C", "C", "C", "C", "C", "C", "C", "C", "Si", "Si", "Si", "Si", "Si", "Si", "Si", "Si", "C", "C", "C", "C", "C", "C", "C", "C", "Si", "Si", "Si", "Si", "Si", "Si", "Si", "Si", "C", "C", "C", "C", "C", "C", "C", "C", "Si", "Si", "Si", "Si", "Si", "Si", "Si", "Si", "C", "C", "C", "C", "C", "C", "C", "C", "Si", "Si", "Si", "Si", "Si", "Si", "Si", "Si", "C", "C", "C", "C", "C", "C", "C", "C", "Si", "Si", "Si", "Si", "Si", "Si", "Si", "Si", "C", "C", "C", "C", "C", "C", "C", "C", "Si", "Si", "Si", "Si", "Si", "Si", "Si", "Si", "C", "C", "C", "C", "C", "C", "C", "C", "Si", "Si", "Si", "Si", "Si", "Si", "Si", "Si", "C", "C", "C", "C", "C", "C", "C", "C", "Si", "Si", "Si", "Si", "Si", "Si", "Si", "Si", "C", "C", "C", "C", "C", "C", "C", "C", "Ga", "Y", "Si", "Y", "Y", "Y", "Ga", "Ga", "Ga", "Y", "Ga", "Y", "Y", "Y", "Ga", "Ga", "Ga", "Ga", "Y", "Y", "Y", "Y", "Ga", "Ga", "Ga", "Ga", "Y", "Y"], "cartesian_positions_angstrom": [[-2.142, 1.472, -15.551], [-6.003, -2.449, -15.485], [-4.222, 3.824, -15.481], [-8.135, -0.072, -15.296], [-4.462, 2.006, -13.783], [-3.304, -1.098, -13.197], [-8.376, -1.809, -13.14], [-7.457, -4.778, -13.001], [-6.903, 0.71, -12.819], [-3.132, 4.534, -12.79], [-2.204, 1.628, -12.67], [-5.817, -2.279, -12.566], [-9.181, -3.549, -10.412], [-3.04, 1.776, -10.41], [-6.114, -3.553, -10.392], [-7.705, -6.316, -10.406], [-7.714, -0.954, -10.393], [-4.702, -0.88, -10.39], [-6.127, 1.86, -10.385], [-1.607, -0.829, -10.379], [-7.655, -4.487, -9.846], [-4.577, -4.464, -9.824], [-3.09, 3.584, -9.83], [-4.615, 0.92, -9.794], [-3.134, -1.722, -9.755], [-9.222, -1.804, -9.729], [-6.185, -1.799, -9.702], [-1.547, 0.9, -9.675], [-3.081, 3.573, -7.899], [-7.682, -4.455, -7.895], [-4.601, -4.454, -7.889], [-4.612, 0.899, -7.882], [-3.094, -1.754, -7.859], [-9.226, -1.787, -7.85], [-6.162, -1.785, -7.834], [-1.542, 0.897, -7.83], [-4.618, 2.679, -7.277], [-6.144, -5.331, -7.265], [-4.614, -2.678, -7.258], [-9.231, -5.309, -7.264], [-6.147, 0.002, -7.256], [-7.692, -2.684, -7.247], [-3.076, 5.331, -7.239], [-3.087, 0.012, -7.234], [-7.69, -2.673, -5.347], [-6.15, 0.004, -5.35], [-4.613, 2.672, -5.361], [-6.149, -5.329, -5.354], [-4.611, -2.669, -5.351], [-3.082, 0.005, -5.343], [-9.23, -5.32, -5.356], [0.0, -0.001, -5.345], [-9.227, -1.778, -4.724], [-4.614, -4.442, -4.723], [-3.076, -1.776, -4.724], [-7.688, -4.445, -4.722], [-6.151, -1.777, -4.727], [-4.618, 0.897, -4.722], [-3.077, 3.553, -4.722], [-1.539, 0.893, -4.725], [-9.23, -1.776, -2.831], [-4.615, -4.441, -2.831], [-3.077, -1.776, -2.831], [-7.692, -4.441, -2.831], [-6.153, -1.776, -2.831], [-4.615, 0.888, -2.831], [-3.077, 3.553, -2.831], [-1.538, 0.888, -2.831], [-7.692, -6.217, -2.204], [-6.153, -3.553, -2.204], [-4.615, -0.888, -2.204], [-9.23, -3.553, -2.204], [-7.692, -0.888, -2.204], [-6.153, 1.776, -2.204], [-1.538, -0.888, -2.204], [-3.077, 1.776, -2.204], [-7.692, -6.217, -0.317], [-6.153, -3.553, -0.317], [-4.615, -0.888, -0.317], [-9.23, -3.553, -0.317], [-7.692, -0.888, -0.317], [-6.153, 1.776, -0.317], [-1.538, -0.888, -0.317], [-3.077, 1.776, -0.317], [-7.692, -2.664, 0.307], [-6.153, 0.0, 0.307], [-4.615, 2.664, 0.307], [-6.153, -5.329, 0.307], [-4.615, -2.664, 0.307], [-3.077, 0.0, 0.307], [-9.23, -5.329, 0.307], [0.0, 0.0, 0.307], [-7.692, -2.664, 2.2], [-6.153, 0.0, 2.2], [-4.615, 2.664, 2.2], [-6.153, -5.329, 2.2], [-4.615, -2.664, 2.2], [-3.077, 0.0, 2.2], [-9.23, -5.329, 2.2], [0.0, 0.0, 2.2], [-7.692, -6.217, 2.831], [-6.153, -3.553, 2.831], [-4.615, -0.888, 2.831], [-9.23, -3.553, 2.831], [-7.692, -0.888, 2.831], [-6.153, 1.776, 2.831], [-1.538, -0.888, 2.831], [-3.077, 1.776, 2.831], [-7.693, -6.22, 4.718], [-6.154, -3.555, 4.728], [-4.615, -0.891, 4.724], [-9.23, -3.556, 4.72], [-7.689, -0.887, 4.726], [-6.154, 1.775, 4.722], [-1.539, -0.891, 4.726], [-3.077, 1.773, 4.72], [-9.23, -1.777, 5.337], [-4.612, -4.437, 5.358], [-3.081, -1.782, 5.354], [-7.693, -4.448, 5.344], [-6.149, -1.777, 5.358], [-4.617, 0.885, 5.346], [-3.076, 3.547, 5.344], [-1.54, 0.887, 5.345], [-9.231, -1.781, 7.225], [-4.62, 0.889, 7.238], [-3.07, 3.542, 7.237], [-1.536, 0.893, 7.238], [-3.081, -1.787, 7.251], [-7.696, -4.453, 7.239], [-4.61, -4.437, 7.257], [-6.155, -1.778, 7.257], [-7.696, -2.675, 7.821], [-3.078, -0.004, 7.837], [-3.077, 5.321, 7.833], [-4.617, 2.662, 7.849], [-6.14, -5.33, 7.844], [-9.231, -5.334, 7.877], [-6.151, 0.003, 7.879], [-4.623, -2.668, 7.916], [-3.072, -0.015, 9.722], [-7.752, -2.676, 9.712], [-0.011, -0.002, 9.734], [-6.157, -5.358, 9.744], [-4.609, 2.655, 9.757], [-6.108, 0.007, 9.796], [-9.189, -5.351, 9.822], [-4.612, -2.611, 9.862], [-9.243, -1.786, 10.336], [-7.659, -4.448, 10.353], [-3.066, 3.55, 10.364], [-1.508, 0.867, 10.395], [-6.245, -1.773, 10.402], [-4.586, 0.898, 10.425], [-3.049, -1.758, 10.436], [-4.598, -4.448, 10.487], [-7.385, -0.707, 12.13], [-6.405, -3.57, 12.192], [-3.402, 3.47, 12.25], [-2.744, 0.436, 12.401], [-5.974, 2.022, 12.44], [-7.078, -7.09, 12.607], [-8.922, -4.743, 13.326], [-5.103, -0.921, 13.359], [-5.271, -2.862, 14.901], [-3.624, 3.663, 15.08], [-1.488, 1.32, 15.024], [-7.463, -0.426, 15.062], [-7.802, -4.115, 15.91], [-3.931, -0.17, 15.894], [-6.03, 2.182, 15.937], [-9.93, -1.742, 16.029], [-6.326, 0.336, 17.777], [-10.18, -3.575, 17.867], [-1.488, 1.437, 18.085], [-5.308, -2.628, 18.013], [-8.843, -0.958, 18.748], [-4.962, 3.016, 18.647], [-3.986, 0.018, 18.883], [-7.834, -3.918, 18.952], [-4.24, -1.81, 20.727], [-8.114, -5.706, 20.852], [-10.142, -3.35, 21.001], [-6.348, 0.567, 20.825]]}, "structure_relaxed_in_r2scan": {"lattice_angstrom": [[-3.077, 5.329, 0.0], [-7.692, -7.993, 0.0], [-0.756, -0.521, 37.095]], "species": ["Y", "Y", "Ga", "Ga", "Si", "Y", "Ga", "Y", "Y", "Y", "Ga", "Ga", "Si", "Si", "Si", "Si", "Si", "Si", "Si", "Si", "C", "C", "C", "C", "C", "C", "C", "C", "Si", "Si", "Si", "Si", "Si", "Si", "Si", "Si", "C", "C", "C", "C", "C", "C", "C", "C", "Si", "Si", "Si", "Si", "Si", "Si", "Si", "Si", "C", "C", "C", "C", "C", "C", "C", "C", "Si", "Si", "Si", "Si", "Si", "Si", "Si", "Si", "C", "C", "C", "C", "C", "C", "C", "C", "Si", "Si", "Si", "Si", "Si", "Si", "Si", "Si", "C", "C", "C", "C", "C", "C", "C", "C", "Si", "Si", "Si", "Si", "Si", "Si", "Si", "Si", "C", "C", "C", "C", "C", "C", "C", "C", "Si", "Si", "Si", "Si", "Si", "Si", "Si", "Si", "C", "C", "C", "C", "C", "C", "C", "C", "Si", "Si", "Si", "Si", "Si", "Si", "Si", "Si", "C", "C", "C", "C", "C", "C", "C", "C", "Si", "Si", "Si", "Si", "Si", "Si", "Si", "Si", "C", "C", "C", "C", "C", "C", "C", "C", "Ga", "Y", "Si", "Y", "Y", "Y", "Ga", "Ga", "Ga", "Y", "Ga", "Y", "Y", "Y", "Ga", "Ga", "Ga", "Ga", "Y", "Y", "Y", "Y", "Ga", "Ga", "Ga", "Ga", "Y", "Y"], "cartesian_positions_angstrom": [[-2.137, 1.384, -15.527], [-5.98, -2.566, -15.514], [-4.208, 3.694, -15.447], [-8.102, -0.158, -15.278], [-4.459, 1.858, -13.779], [-3.279, -1.236, -13.128], [-8.33, -1.937, -13.232], [-7.444, -4.934, -13.085], [-6.885, 0.613, -12.725], [-3.096, 4.415, -12.699], [-2.222, 1.544, -12.67], [-5.81, -2.433, -12.634], [-9.154, -3.556, -10.42], [-3.044, 1.797, -10.401], [-6.126, -3.549, -10.402], [-7.698, -6.305, -10.444], [-7.731, -0.949, -10.375], [-4.709, -0.84, -10.437], [-6.138, 1.911, -10.392], [-1.639, -0.805, -10.384], [-7.649, -4.485, -9.804], [-4.578, -4.448, -9.828], [-3.097, 3.606, -9.836], [-4.627, 0.951, -9.794], [-3.15, -1.691, -9.741], [-9.226, -1.804, -9.727], [-6.181, -1.782, -9.72], [-1.546, 0.92, -9.676], [-3.081, 3.592, -7.907], [-7.675, -4.45, -7.888], [-4.595, -4.445, -7.892], [-4.616, 0.918, -7.89], [-3.099, -1.735, -7.857], [-9.223, -1.782, -7.854], [-6.159, -1.776, -7.849], [-1.539, 0.909, -7.835], [-4.62, 2.698, -7.273], [-6.135, -5.326, -7.258], [-4.613, -2.668, -7.254], [-9.233, -5.298, -7.259], [-6.142, 0.01, -7.255], [-7.686, -2.675, -7.242], [-3.075, 5.345, -7.233], [-3.088, 0.031, -7.231], [-7.689, -2.668, -5.349], [-6.15, 0.008, -5.354], [-4.614, 2.679, -5.361], [-6.147, -5.326, -5.354], [-4.613, -2.666, -5.352], [-3.083, 0.014, -5.345], [-9.231, -5.314, -5.356], [0.002, 0.004, -5.346], [-9.227, -1.774, -4.722], [-4.613, -4.439, -4.722], [-3.079, -1.769, -4.725], [-7.688, -4.441, -4.721], [-6.151, -1.772, -4.726], [-4.619, 0.901, -4.723], [-3.078, 3.558, -4.721], [-1.54, 0.898, -4.724], [-9.23, -1.776, -2.831], [-4.615, -4.441, -2.831], [-3.077, -1.776, -2.831], [-7.692, -4.441, -2.831], [-6.153, -1.776, -2.831], [-4.615, 0.888, -2.831], [-3.077, 3.553, -2.831], [-1.538, 0.888, -2.831], [-7.692, -6.217, -2.204], [-6.153, -3.553, -2.204], [-4.615, -0.888, -2.204], [-9.23, -3.553, -2.204], [-7.692, -0.888, -2.204], [-6.153, 1.776, -2.204], [-1.538, -0.888, -2.204], [-3.077, 1.776, -2.204], [-7.692, -6.217, -0.317], [-6.153, -3.553, -0.317], [-4.615, -0.888, -0.317], [-9.23, -3.553, -0.317], [-7.692, -0.888, -0.317], [-6.153, 1.776, -0.317], [-1.538, -0.888, -0.317], [-3.077, 1.776, -0.317], [-7.692, -2.664, 0.307], [-6.153, 0.0, 0.307], [-4.615, 2.664, 0.307], [-6.153, -5.329, 0.307], [-4.615, -2.664, 0.307], [-3.077, 0.0, 0.307], [-9.23, -5.329, 0.307], [0.0, 0.0, 0.307], [-7.692, -2.664, 2.2], [-6.153, 0.0, 2.2], [-4.615, 2.664, 2.2], [-6.153, -5.329, 2.2], [-4.615, -2.664, 2.2], [-3.077, 0.0, 2.2], [-9.23, -5.329, 2.2], [0.0, 0.0, 2.2], [-7.692, -6.217, 2.831], [-6.153, -3.553, 2.831], [-4.615, -0.888, 2.831], [-9.23, -3.553, 2.831], [-7.692, -0.888, 2.831], [-6.153, 1.776, 2.831], [-1.538, -0.888, 2.831], [-3.077, 1.776, 2.831], [-7.692, -6.216, 4.718], [-6.153, -3.551, 4.728], [-4.616, -0.887, 4.724], [-9.229, -3.554, 4.72], [-7.689, -0.884, 4.728], [-6.153, 1.778, 4.722], [-1.539, -0.888, 4.725], [-3.076, 1.776, 4.719], [-9.228, -1.774, 5.338], [-4.61, -4.433, 5.359], [-3.082, -1.778, 5.353], [-7.691, -4.443, 5.344], [-6.148, -1.773, 5.359], [-4.616, 0.89, 5.345], [-3.075, 3.55, 5.34], [-1.537, 0.89, 5.341], [-9.229, -1.776, 7.226], [-4.619, 0.896, 7.236], [-3.069, 3.547, 7.231], [-1.533, 0.898, 7.232], [-3.08, -1.78, 7.248], [-7.695, -4.445, 7.238], [-4.61, -4.432, 7.258], [-6.154, -1.772, 7.258], [-7.691, -2.667, 7.832], [-3.076, 0.004, 7.836], [-3.075, 5.324, 7.828], [-4.615, 2.669, 7.849], [-6.14, -5.322, 7.848], [-9.229, -5.329, 7.874], [-6.149, 0.009, 7.888], [-4.622, -2.66, 7.92], [-3.074, -0.008, 9.711], [-7.757, -2.669, 9.717], [-0.014, 0.002, 9.719], [-6.166, -5.361, 9.739], [-4.614, 2.667, 9.75], [-6.107, 0.02, 9.794], [-9.202, -5.35, 9.81], [-4.601, -2.602, 9.855], [-9.251, -1.784, 10.33], [-7.677, -4.448, 10.359], [-3.076, 3.555, 10.357], [-1.509, 0.871, 10.392], [-6.239, -1.763, 10.427], [-4.586, 0.907, 10.438], [-3.054, -1.747, 10.442], [-4.602, -4.446, 10.504], [-7.372, -0.683, 12.116], [-6.379, -3.581, 12.137], [-3.409, 3.456, 12.235], [-2.761, 0.411, 12.371], [-5.961, 2.016, 12.455], [-7.048, -7.153, 12.577], [-8.894, -4.797, 13.319], [-5.095, -0.945, 13.362], [-5.283, -2.889, 14.919], [-3.588, 3.647, 15.034], [-1.47, 1.287, 15.003], [-7.451, -0.444, 15.045], [-7.796, -4.129, 15.891], [-3.927, -0.158, 15.902], [-6.018, 2.185, 15.908], [-9.912, -1.769, 16.015], [-6.335, 0.349, 17.78], [-10.188, -3.588, 17.872], [-1.484, 1.432, 18.066], [-5.331, -2.62, 17.987], [-8.827, -0.967, 18.733], [-4.962, 3.003, 18.6], [-3.98, 0.02, 18.865], [-7.841, -3.934, 18.932], [-4.235, -1.795, 20.692], [-8.119, -5.733, 20.816], [-10.151, -3.345, 20.977], [-6.367, 0.577, 20.814]]}}, {"contact_face": "(010)", "contact_strains_percent": [6.3, -1.7], "area_angstrom2": 73.8, "formula": "C81Ga21Si82Y26", "electron_barrier_eV": 1.33, "hole_barrier_eV": 1.58, "interface_energy_J_per_m2": 1.61, "rough_electron_barrier_at_the_opposite_face_eV": 0.94, "k_mesh": [4, 4, 1], "largest_force_eV_per_angstrom": 0.107, "relaxation_settled": true, "thickest_mixed_layer_angstrom": 0.0, "contact_atoms": 47, "contact_atoms_over_3.6_angstrom_from_the_semiconductors": 32, "structure_from_the_learned_potential": {"lattice_angstrom": [[9.23, 0.0, 0.0], [4.615, 7.993, 0.0], [-2.164, 3.199, 38.936]], "species": ["Y", "Y", "Y", "Y", "Y", "Y", "Y", "Y", "Ga", "Ga", "Si", "Ga", "Si", "Si", "Si", "Si", "Si", "Si", "Si", "Si", "Si", "C", "C", "C", "C", "C", "C", "C", "C", "C", "Si", "Si", "Si", "Si", "Si", "Si", "Si", "Si", "Si", "C", "C", "C", "C", "C", "C", "C", "C", "C", "Si", "Si", "Si", "Si", "Si", "Si", "Si", "Si", "Si", "C", "C", "C", "C", "C", "C", "C", "C", "C", "Si", "Si", "Si", "Si", "Si", "Si", "Si", "Si", "Si", "C", "C", "C", "C", "C", "C", "C", "C", "C", "Si", "Si", "Si", "Si", "Si", "Si", "Si", "Si", "Si", "C", "C", "C", "C", "C", "C", "C", "C", "C", "Si", "Si", "Si", "Si", "Si", "Si", "Si", "Si", "Si", "C", "C", "C", "C", "C", "C", "C", "C", "C", "Si", "Si", "Si", "Si", "Si", "Si", "Si", "Si", "Si", "C", "C", "C", "C", "C", "C", "C", "C", "C", "Si", "Si", "Si", "Si", "Si", "Si", "Si", "Si", "Si", "C", "C", "C", "C", "C", "C", "C", "C", "C", "Si", "Si", "Si", "Si", "Si", "Si", "Si", "Si", "Si", "C", "C", "C", "C", "C", "C", "C", "C", "C", "Y", "Y", "Y", "Y", "Ga", "Y", "Y", "Ga", "Y", "Y", "Ga", "Ga", "Ga", "Ga", "Y", "Y", "Ga", "Ga", "Ga", "Ga", "Y", "Y", "Y", "Y", "Y", "Y", "Y", "Y", "Ga", "Ga", "Ga", "Ga", "Ga", "Ga", "Ga", "Ga"], "cartesian_positions_angstrom": [[5.954, 6.99, -15.564], [8.324, 3.028, -15.515], [4.834, 1.018, -15.473], [11.789, 5.026, -15.303], [1.917, 1.674, -13.034], [8.567, 6.15, -13.037], [5.749, 3.754, -12.935], [7.662, 0.438, -12.934], [5.702, 6.84, -12.783], [8.71, 3.252, -12.586], [3.488, 5.566, -12.482], [4.715, 0.946, -12.453], [6.153, 7.106, -10.445], [7.728, 4.428, -10.432], [9.234, 1.818, -10.43], [6.114, 1.754, -10.43], [10.72, 4.416, -10.438], [4.502, 4.535, -10.368], [12.332, 6.964, -10.368], [9.281, 7.178, -10.352], [3.162, 1.788, -10.351], [7.695, 0.843, -9.906], [6.114, 3.581, -9.908], [7.723, 6.228, -9.833], [1.561, 0.913, -9.834], [3.043, 3.562, -9.744], [10.758, 6.188, -9.744], [9.21, 3.544, -9.7], [4.655, 6.241, -9.668], [4.643, 0.908, -9.644], [6.136, 3.564, -7.915], [7.691, 0.871, -7.915], [7.705, 6.219, -7.895], [1.546, 0.902, -7.894], [9.226, 3.552, -7.84], [3.061, 3.56, -7.852], [10.766, 6.202, -7.852], [4.63, 6.226, -7.822], [4.624, 0.895, -7.799], [7.668, 2.652, -7.298], [9.235, 0.022, -7.265], [6.174, 5.324, -7.264], [7.684, 7.99, -7.259], [10.784, 7.984, -7.251], [4.614, 2.685, -7.251], [10.765, 2.662, -7.242], [9.225, 5.33, -7.242], [3.079, 5.331, -7.237], [0.002, 0.012, -5.354], [1.539, 2.662, -5.344], [3.078, 5.33, -5.341], [3.072, -0.002, -5.35], [4.618, 2.675, -5.347], [6.164, 5.325, -5.354], [6.164, -0.002, -5.347], [7.682, 2.659, -5.367], [9.228, 5.331, -5.344], [7.694, 0.891, -4.724], [9.223, 3.549, -4.731], [10.769, 6.217, -4.719], [1.539, 0.888, -4.721], [3.077, 3.553, -4.719], [4.621, 6.221, -4.732], [4.617, 0.889, -4.732], [6.157, 3.553, -4.724], [7.692, 6.218, -4.721], [7.692, 0.888, -2.831], [9.23, 3.553, -2.831], [10.768, 6.217, -2.831], [1.538, 0.888, -2.831], [3.077, 3.553, -2.831], [4.615, 6.217, -2.831], [4.615, 0.888, -2.831], [6.153, 3.553, -2.831], [7.692, 6.217, -2.831], [6.153, 1.776, -2.204], [7.692, 4.441, -2.204], [9.23, 7.105, -2.204], [9.23, 1.776, -2.204], [10.768, 4.441, -2.204], [12.307, 7.105, -2.204], [3.077, 1.776, -2.204], [4.615, 4.441, -2.204], [6.153, 7.105, -2.204], [6.153, 1.776, -0.317], [7.692, 4.441, -0.317], [9.23, 7.105, -0.317], [9.23, 1.776, -0.317], [10.768, 4.441, -0.317], [12.307, 7.105, -0.317], [3.077, 1.776, -0.317], [4.615, 4.441, -0.317], [6.153, 7.105, -0.317], [0.0, 0.0, 0.307], [1.538, 2.664, 0.307], [3.077, 5.329, 0.307], [3.077, 0.0, 0.307], [4.615, 2.664, 0.307], [6.153, 5.329, 0.307], [6.153, 0.0, 0.307], [7.692, 2.664, 0.307], [9.23, 5.329, 0.307], [0.0, 0.0, 2.2], [1.538, 2.664, 2.2], [3.077, 5.329, 2.2], [3.077, 0.0, 2.2], [4.615, 2.664, 2.2], [6.153, 5.329, 2.2], [6.153, 0.0, 2.2], [7.692, 2.664, 2.2], [9.23, 5.329, 2.2], [6.153, 1.776, 2.831], [7.692, 4.441, 2.831], [9.23, 7.105, 2.831], [9.23, 1.776, 2.831], [10.768, 4.441, 2.831], [12.307, 7.105, 2.831], [3.077, 1.776, 2.831], [4.615, 4.441, 2.831], [6.153, 7.105, 2.831], [6.152, 1.777, 4.722], [7.689, 4.437, 4.724], [9.229, 7.105, 4.722], [9.228, 1.776, 4.717], [10.769, 4.437, 4.722], [12.307, 7.103, 4.719], [3.08, 1.776, 4.717], [4.616, 4.436, 4.722], [6.154, 7.101, 4.717], [7.69, 0.889, 5.345], [9.228, 3.549, 5.351], [10.768, 6.215, 5.342], [1.54, 0.887, 5.332], [3.08, 3.548, 5.353], [4.617, 6.211, 5.344], [4.615, 0.89, 5.353], [6.152, 3.549, 5.365], [7.69, 6.214, 5.351], [1.545, 0.888, 7.208], [4.617, 6.2, 7.229], [7.68, 0.893, 7.229], [10.767, 6.214, 7.226], [7.691, 6.208, 7.241], [9.225, 3.552, 7.242], [4.618, 0.893, 7.245], [3.085, 3.548, 7.245], [6.149, 3.547, 7.264], [0.004, -0.001, 7.804], [1.539, 2.656, 7.846], [3.076, 5.324, 7.849], [3.072, -0.0, 7.846], [6.152, -0.003, 7.849], [9.23, 5.326, 7.856], [7.688, 2.665, 7.884], [6.155, 5.32, 7.884], [4.617, 2.662, 7.904], [13.833, 7.983, 9.662], [3.069, 0.001, 9.732], [1.537, 2.65, 9.732], [12.28, 5.341, 9.751], [10.768, 7.959, 9.752], [9.258, 5.341, 9.759], [6.148, 5.375, 9.794], [7.733, 2.63, 9.796], [4.579, 2.641, 9.834], [10.769, 6.214, 10.357], [4.593, 6.241, 10.396], [7.704, 0.851, 10.397], [7.712, 6.231, 10.424], [9.256, 3.557, 10.424], [3.052, 3.568, 10.437], [4.619, 0.854, 10.438], [1.53, 0.878, 10.454], [6.147, 3.545, 10.539], [7.786, 4.49, 12.148], [4.415, 4.632, 12.257], [6.221, 1.501, 12.258], [0.017, 0.011, 12.338], [10.87, 6.273, 12.515], [8.098, 7.778, 12.497], [10.789, 3.129, 12.492], [3.871, 2.233, 14.083], [12.319, 7.122, 15.057], [9.138, 5.275, 15.157], [8.48, 2.243, 14.168], [2.747, 4.095, 15.693], [6.174, 6.223, 14.188], [4.906, 0.336, 15.706], [6.001, 3.456, 15.417], [1.711, 1.001, 15.455], [6.725, 1.208, 17.416], [10.208, 3.24, 17.463], [4.42, 5.243, 17.386], [7.884, 7.216, 17.455], [7.413, 4.28, 18.336], [10.77, 6.23, 18.105], [0.256, 0.167, 18.342], [3.856, 2.233, 18.096], [6.66, 1.202, 20.539], [10.221, 3.228, 20.521], [4.385, 5.19, 20.504], [7.914, 7.255, 20.547], [7.287, 4.232, 21.252], [10.767, 6.22, 21.192], [0.373, 0.202, 21.256], [3.84, 2.23, 21.196], [5.532, 3.221, 22.892], [9.048, 5.24, 22.867], [12.474, 7.187, 22.892], [2.137, 1.228, 22.867]]}, "structure_relaxed_in_r2scan": {"lattice_angstrom": [[9.23, 0.0, 0.0], [4.615, 7.993, 0.0], [-2.175, 3.203, 38.895]], "species": ["Y", "Y", "Y", "Y", "Y", "Y", "Y", "Y", "Ga", "Ga", "Si", "Ga", "Si", "Si", "Si", "Si", "Si", "Si", "Si", "Si", "Si", "C", "C", "C", "C", "C", "C", "C", "C", "C", "Si", "Si", "Si", "Si", "Si", "Si", "Si", "Si", "Si", "C", "C", "C", "C", "C", "C", "C", "C", "C", "Si", "Si", "Si", "Si", "Si", "Si", "Si", "Si", "Si", "C", "C", "C", "C", "C", "C", "C", "C", "C", "Si", "Si", "Si", "Si", "Si", "Si", "Si", "Si", "Si", "C", "C", "C", "C", "C", "C", "C", "C", "C", "Si", "Si", "Si", "Si", "Si", "Si", "Si", "Si", "Si", "C", "C", "C", "C", "C", "C", "C", "C", "C", "Si", "Si", "Si", "Si", "Si", "Si", "Si", "Si", "Si", "C", "C", "C", "C", "C", "C", "C", "C", "C", "Si", "Si", "Si", "Si", "Si", "Si", "Si", "Si", "Si", "C", "C", "C", "C", "C", "C", "C", "C", "C", "Si", "Si", "Si", "Si", "Si", "Si", "Si", "Si", "Si", "C", "C", "C", "C", "C", "C", "C", "C", "C", "Si", "Si", "Si", "Si", "Si", "Si", "Si", "Si", "Si", "C", "C", "C", "C", "C", "C", "C", "C", "C", "Y", "Y", "Y", "Y", "Ga", "Y", "Y", "Ga", "Y", "Y", "Ga", "Ga", "Ga", "Ga", "Y", "Y", "Ga", "Ga", "Ga", "Ga", "Y", "Y", "Y", "Y", "Y", "Y", "Y", "Y", "Ga", "Ga", "Ga", "Ga", "Ga", "Ga", "Ga", "Ga"], "cartesian_positions_angstrom": [[5.986, 7.006, -15.576], [8.306, 3.013, -15.554], [4.815, 1.002, -15.515], [11.785, 5.017, -15.38], [1.866, 1.709, -13.041], [8.581, 6.081, -13.059], [5.658, 3.711, -12.965], [7.588, 0.368, -12.979], [5.659, 6.81, -12.789], [8.539, 3.148, -12.668], [3.137, 5.361, -12.411], [4.628, 0.884, -12.476], [6.137, 7.096, -10.434], [7.74, 4.426, -10.47], [9.239, 1.828, -10.467], [6.134, 1.764, -10.461], [10.801, 4.461, -10.438], [4.514, 4.519, -10.366], [12.322, 6.981, -10.367], [9.286, 7.175, -10.355], [3.166, 1.792, -10.355], [7.706, 0.858, -9.891], [6.134, 3.581, -9.895], [7.716, 6.227, -9.834], [1.559, 0.907, -9.837], [3.073, 3.553, -9.699], [10.765, 6.216, -9.7], [9.245, 3.563, -9.737], [4.639, 6.233, -9.668], [4.657, 0.913, -9.647], [6.144, 3.564, -7.92], [7.697, 0.875, -7.919], [7.709, 6.218, -7.902], [1.548, 0.904, -7.902], [9.238, 3.559, -7.87], [3.074, 3.555, -7.836], [10.768, 6.216, -7.837], [4.625, 6.224, -7.826], [4.635, 0.9, -7.811], [7.681, 2.659, -7.297], [9.239, 0.019, -7.261], [6.174, 5.328, -7.261], [7.691, 7.994, -7.259], [10.789, 7.996, -7.231], [4.627, 2.682, -7.232], [10.767, 2.662, -7.236], [9.227, 5.33, -7.235], [3.081, 5.332, -7.219], [0.004, 0.011, -5.357], [1.538, 2.663, -5.347], [3.078, 5.33, -5.337], [3.074, -0.001, -5.354], [4.623, 2.675, -5.343], [6.164, 5.327, -5.357], [6.166, 0.002, -5.343], [7.686, 2.662, -5.371], [9.228, 5.33, -5.347], [7.698, 0.893, -4.721], [9.225, 3.55, -4.727], [10.769, 6.218, -4.715], [1.541, 0.889, -4.72], [3.078, 3.552, -4.715], [4.622, 6.222, -4.727], [4.617, 0.89, -4.726], [6.161, 3.556, -4.721], [7.693, 6.219, -4.72], [7.692, 0.888, -2.831], [9.23, 3.553, -2.831], [10.768, 6.217, -2.831], [1.538, 0.888, -2.831], [3.077, 3.553, -2.831], [4.615, 6.217, -2.831], [4.615, 0.888, -2.831], [6.153, 3.553, -2.831], [7.692, 6.217, -2.831], [6.153, 1.776, -2.204], [7.692, 4.441, -2.204], [9.23, 7.105, -2.204], [9.23, 1.776, -2.204], [10.768, 4.441, -2.204], [12.307, 7.105, -2.204], [3.077, 1.776, -2.204], [4.615, 4.441, -2.204], [6.153, 7.105, -2.204], [6.153, 1.776, -0.317], [7.692, 4.441, -0.317], [9.23, 7.105, -0.317], [9.23, 1.776, -0.317], [10.768, 4.441, -0.317], [12.307, 7.105, -0.317], [3.077, 1.776, -0.317], [4.615, 4.441, -0.317], [6.153, 7.105, -0.317], [0.0, 0.0, 0.307], [1.538, 2.664, 0.307], [3.077, 5.329, 0.307], [3.077, 0.0, 0.307], [4.615, 2.664, 0.307], [6.153, 5.329, 0.307], [6.153, 0.0, 0.307], [7.692, 2.664, 0.307], [9.23, 5.329, 0.307], [0.0, 0.0, 2.2], [1.538, 2.664, 2.2], [3.077, 5.329, 2.2], [3.077, 0.0, 2.2], [4.615, 2.664, 2.2], [6.153, 5.329, 2.2], [6.153, 0.0, 2.2], [7.692, 2.664, 2.2], [9.23, 5.329, 2.2], [6.153, 1.776, 2.831], [7.692, 4.441, 2.831], [9.23, 7.105, 2.831], [9.23, 1.776, 2.831], [10.768, 4.441, 2.831], [12.307, 7.105, 2.831], [3.077, 1.776, 2.831], [4.615, 4.441, 2.831], [6.153, 7.105, 2.831], [6.152, 1.779, 4.722], [7.69, 4.44, 4.724], [9.229, 7.106, 4.723], [9.23, 1.778, 4.718], [10.77, 4.44, 4.723], [12.308, 7.105, 4.721], [3.08, 1.778, 4.718], [4.616, 4.438, 4.722], [6.155, 7.104, 4.718], [7.692, 0.892, 5.345], [9.229, 3.552, 5.351], [10.769, 6.217, 5.344], [1.541, 0.89, 5.336], [3.08, 3.55, 5.352], [4.619, 6.214, 5.345], [4.615, 0.892, 5.352], [6.152, 3.552, 5.359], [7.69, 6.216, 5.351], [1.545, 0.89, 7.216], [4.618, 6.206, 7.233], [7.685, 0.894, 7.233], [10.77, 6.217, 7.233], [7.693, 6.212, 7.243], [9.226, 3.557, 7.243], [4.619, 0.894, 7.246], [3.086, 3.554, 7.246], [6.15, 3.55, 7.258], [0.006, 0.001, 7.821], [1.54, 2.661, 7.849], [3.08, 5.33, 7.853], [3.074, 0.002, 7.854], [6.155, 0.002, 7.85], [9.23, 5.331, 7.858], [7.688, 2.669, 7.879], [6.156, 5.322, 7.881], [4.618, 2.665, 7.898], [13.843, 7.99, 9.683], [3.065, 0.007, 9.743], [1.542, 2.654, 9.732], [12.281, 5.348, 9.757], [10.77, 7.957, 9.75], [9.262, 5.348, 9.762], [6.143, 5.372, 9.79], [7.729, 2.63, 9.786], [4.579, 2.642, 9.823], [10.77, 6.217, 10.368], [4.607, 6.24, 10.414], [7.708, 0.86, 10.401], [7.7, 6.232, 10.437], [9.25, 3.56, 10.419], [3.058, 3.57, 10.44], [4.613, 0.857, 10.443], [1.536, 0.889, 10.463], [6.144, 3.546, 10.525], [7.783, 4.469, 12.125], [4.384, 4.629, 12.275], [6.201, 1.48, 12.24], [0.022, 0.007, 12.366], [10.83, 6.256, 12.496], [8.076, 7.782, 12.516], [10.79, 3.086, 12.473], [3.864, 2.233, 14.098], [12.265, 7.16, 15.026], [9.167, 5.247, 15.108], [8.454, 2.231, 14.186], [2.76, 4.125, 15.648], [6.105, 6.221, 14.544], [4.875, 0.31, 15.67], [6.018, 3.319, 15.426], [1.678, 1.126, 15.436], [6.617, 1.147, 17.473], [10.271, 3.3, 17.485], [4.502, 5.307, 17.236], [7.81, 7.169, 17.32], [7.416, 4.236, 18.249], [10.782, 6.226, 18.036], [0.232, 0.224, 18.246], [3.846, 2.246, 18.022], [6.652, 1.185, 20.5], [10.232, 3.255, 20.479], [4.357, 5.194, 20.435], [7.91, 7.247, 20.468], [7.276, 4.242, 21.139], [10.723, 6.215, 21.132], [0.358, 0.194, 21.139], [3.816, 2.206, 21.112], [5.525, 3.22, 22.762], [9.009, 5.232, 22.805], [12.47, 7.19, 22.786], [2.111, 1.211, 22.781]]}}], "notes_on_the_results": {"notes": ["in 1 of its 3 cells the two crystals have mixed, so the interface isn't abrupt: the barrier there is that of the mixed layer found, and not of the contact's own crystal and face, and the interface energy includes the heat of that reaction, as far as this thin cell and short search let it go", "the search could add or remove atoms at the chemical potentials given, as if from a reservoir, and the interface energy includes what that gained; had the two crystals been their only source, with pure elements left over, the same cells would give 1.96 J/m², or less if those elements reacted in turn"]}, "run_times": ["structure search with the learned potential PET-MAD, 3 runs (176 to 210 atoms): 678 to 1,329 s each on 16 vCPUs (AMD EPYC).", "r²SCAN relaxation in our DFT code, 3 runs (176 to 210 atoms): 89 to 377 s each on 16 vCPUs (AMD EPYC, Intel Xeon).", "r²SCAN single point in our DFT code (176 atoms): 401 s on 16 vCPUs (AMD EPYC).", "r²SCAN single point in our DFT code, 2 runs (184 to 210 atoms): 129 to 200 s each on 16 vCPUs (AMD EPYC)."]}